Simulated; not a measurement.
{"formula": "Ba2H3Br", "space_group": "P-3m1", "property": "electric field gradients and quadrupole couplings", "method": {"name": "r²SCAN", "program": "dft", "known_error": "In our tests on 74 crystals, 83 quadrupole couplings of various elements lay typically 10% from the measured ones, and within 25% four times in five, though small ones can be far off."}, "notes": ["The gradients are for atoms at rest. Vzz is the tensor's principal value of largest size. A coupling is the size of eQVzz/h, for the isotope's tabulated quadrupole moment Q (Stone, IAEA, INDC(NDS)-0833, 2021). A site's number counts its element's sites in the structure's order.", "Our tests had no ²H.", "The remaining notes are on the crystal's structure and ground state.", "The gap in r²SCAN is typically 20 to 30% too narrow, by our tests."], "values": {"sites": {"Ba": {"Vzz_1e21_V_per_m2": 7.3, "asymmetry": 0.0, "isotope": "137Ba", "quadrupole_coupling_size_MHz": 41.6, "highest_NQR_line_MHz": 20.8}, "H1": {"Vzz_1e21_V_per_m2": -0.016, "asymmetry": 0.0, "isotope": "2H", "quadrupole_coupling_size_MHz": 0.0011, "highest_NQR_line_MHz": 0.0008}, "H2": {"Vzz_1e21_V_per_m2": -0.071, "asymmetry": 0.0, "isotope": "2H", "quadrupole_coupling_size_MHz": 0.0049, "highest_NQR_line_MHz": 0.0037}, "Br": {"Vzz_1e21_V_per_m2": 0.79, "asymmetry": 0.0, "Vzz_axis": "along c (towards a neighbouring H)", "isotope": "79Br", "quadrupole_coupling_size_MHz": 5.92, "highest_NQR_line_MHz": 2.96}}}, "structure": {"cell": {"a": 4.457, "c": 7.623}, "sites": [["Ba", "2d", "1/3", "2/3", 0.1967], ["H", "1a", 0, 0, 0], ["H", "2d", "1/3", "2/3", 0.8481], ["Br", "1b", 0, 0, 0.5]], "relaxed_in": "r²SCAN", "starting_structure": "a measured one from the Crystallography Open Database"}, "ground_state": {"method": "r²SCAN", "program": "dft", "energy_above_hull_meV_per_atom": 0, "magnetic_order": "none"}, "notes_on_the_results": {"notes": ["By Löwdin's projections, Br's p orbital along the axis of Vzz holds 1.78 electrons, and the two across it 1.81 each on average. These counts move charge from anions to cations, so they compare only between sites with like neighbours, and to about 0.03 electron. In our tests an imbalance of under 0.2 electron followed the gradient poorly."]}, "run_times": {"this_property": ["r²SCAN single point with electric field gradients (6 atoms, 375 k-points): 5 s on 4 vCPUs (AMD EPYC).", "r²SCAN single point (6 atoms, 375 k-points): 4 s on 4 vCPUs (AMD EPYC).", "Together these used 36 vCPU-seconds."]}}